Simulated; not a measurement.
{"formula": "Cs3WF8", "space_group": "I-42m", "property": "refractive index and optical absorption", "method": {"name": "r²SCAN+U by independent particles, moved to HSE06's gap, without excitons, local fields, phonons or spin–orbit coupling", "program": "dft", "known_error": "We have no test on magnets, and in our tests on 54 other crystals with direct gaps over 1.2 eV, it missed the refractive index measured below the gap by 3% on average."}, "notes": ["In a magnet one shift for all transitions is crude, and those within an ion's own shell, which colour many such crystals, are missing. If p, d or f levels of W form a band edge, spin–orbit coupling mixes them, which can brighten a weak or forbidden transition, though not one that parity forbids.", "Spin–orbit coupling, which is left out, may change the gap and this spectrum.", "The onsets share the error of HSE06's gap. In our one test on a magnet of a 4d or 5d metal HSE06's gap was about 2 eV wider than the measured one, and in 44 magnetic insulators of 3d metals it missed by 0.7 eV on average.", "Coordinates of k are in the reciprocal axes of the conventional cell.", "The remaining notes are on the crystal's structure and ground state.", "The gap in r²SCAN+U may be too narrow, but a U on Mo or W can also open a gap in a crystal that is really a metal.", "The magnetic orders were compared without spin–orbit coupling, which is strong on W, and can change which is lowest.", "r²SCAN+U can choose the wrong magnetic order, or give one to a crystal that really has none.", "A U can give moments to a compound with one d electron that really has none, as it does the metal SrVO₃, and VO₂, whose ions really pair."], "caution": "The crystal's structure or ground state is in some doubt; see the notes after the results.", "structure": {"cell": {"a": 7.121, "c": 9.104}, "sites": [["Cs", "2a", 0, 0, 0], ["Cs", "4d", 0, 0.5, 0.25], ["W", "2b", 0, 0, 0.5], ["F", "8i", 0.1161, 0.1161, 0.3225], ["F", "8i", 0.1923, 0.1923, 0.5659]], "relaxed_in": "r²SCAN+U (U = 3 eV on W)", "starting_structure": "a calculated one from the Alexandria database"}, "values": {"refractive_index_at_long_wavelengths": 1.59, "electronic_permittivity": 2.53, "refractive_index_at_589_nm": 1.61, "refractive_index_at_589_nm_by_polarisation": {"across c": 1.6, "along c": 1.62}, "birefringence_at_long_wavelengths": 0.013, "birefringence_at_589_nm": 0.013, "abbe_number": 59, "onset_of_direct_absorption_at_1_per_μm_eV": 6.7, "onset_above_band_gap_eV": 3.33, "onset_of_direct_absorption_at_10_per_μm_eV": 7.38, "direct_absorption_at_589_nm_per_μm": 0, "efficiency_of_an_ideal_solar_cell_0.5_μm_thick_by_direct_absorption_percent": 0.0}, "ground_state": {"method": "r²SCAN+U", "program": "dft", "energy_above_hull_meV_per_atom": 0, "magnetic_order": "ferromagnetic", "kind_of_order_is_decided_in_this_method": false}, "notes_on_the_results": {"notes": ["Every transition is moved up by 0.09 eV, which makes the least direct gap 3.75 eV, as in HSE06. The band gap in HSE06 is 3.37 eV, and without a phonon or the flip of a spin nothing is absorbed between the two.", "The transition across r²SCAN+U's least direct gap, at the zone-boundary point k = (0, 0, 1), is forbidden or nearly so: its Kane energy 2|p|²/m is under 0.01 eV. No transition at that point up to 3.0 eV higher has a mean Kane energy of 1 eV.", "Direct absorption that is under 1 per μm, but can still matter in a thick piece, begins at the least direct gap of 3.75 eV.", "The polarisations' onsets lie close together: their spread, from where one reaches 1 per μm to where all do, is 0.01 eV.", "Up to 11 eV, the mean ε₂, smoothed by 0.1 eV, has 6 peaks, of which the lowest in energy and the most prominent are 1.1 at 7.5 eV, 3.1 at 8.7 eV, 2.7 at 9.3 eV and 2.7 at 10.5 eV.", "The remaining notes are on the crystal's structure and ground state.", "The magnetic order is undecided, since the lowest states are too close to rank with confidence.", "The gap depends on the order: in r²SCAN+U and on the same k-points, another state, with opposed spins and no net moment, has a gap that is 0.11 eV wider."]}, "run_times": {"this_property": ["HSE06 single point with band energies, 2 runs (12 atoms, 3×3×3 k-mesh, bands at 4 k-points, spin-polarised): 25 to 29 s each on 16 vCPUs (AMD EPYC).", "PBEsol+U single point, 2 runs (12 atoms, 16 k-points, spin-polarised): 6 to 14 s each on 4 vCPUs.", "PBEsol+U search for the lowest filling of the orbitals (12 atoms, 16 k-points, spin-polarised, light settings): 8 s on 4 vCPUs (AMD EPYC).", "r²SCAN+U single point with independent-particle optics (12 atoms, 192 k-points, 48-point k-mesh for the optics, 100 bands, k·p interpolation between the k-points, spin-polarised): 55 s on 4 vCPUs (AMD EPYC).", "r²SCAN+U single point with independent-particle optics (12 atoms, 192 k-points, 1 k-point for the optics, 30 empty bands, spin-polarised): 50 s on 4 vCPUs (AMD EPYC).", "Together these used 23 vCPU-minutes."]}}